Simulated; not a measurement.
{"material": "amorphous Zr₀.₆Ca₀.₄O₁.₆ on InGaP₂", "family": "amorphous insulators on silicon, germanium and other cubic channels", "design": {"channel": "InGaP2", "host": "Zr", "guest": "Ca", "share": 0.4, "nitrogen": 0}, "what": "one cell of amorphous Zr₀.₆Ca₀.₄O₁.₆", "formula": "Ca16Zr24O64", "method": "Quenched from the melt with the learned potential PET-MAD, which also gave the vibrations, and relaxed with its cell in r²SCAN (our DFT code). The gap with vibrations is from one snapshot, so its difference from the gap at rest is noisy. A gap is at Γ. It passes over one filled level for every 20 anions, and up to as many empty ones that are spread over fewer than ten atoms. The optical permittivity is from r²SCAN in VASP.", "check_against_measurements": {"summary": "This method failed its check, against internal photoemission from one group on 12 channels and photoemission from seven groups on silicon. Between channels, a change in the insulator's conduction edge over the channel's valence edge was 0.68 eV off (root mean square), where 0.5 was allowed and predicting no change gives 0.70. A change of insulator was 0.69 eV off for electrons, against 0.64, and 0.87 for holes, against 0.92. Without silica, both were about twice as far off as predicting no change. Against internal photoemission, the conduction edges of insulators other than silica lay 0.5 eV too low on silicon, on average, and 0.5 eV too high on germanium. Barriers for holes were 0.7 eV too high on average, and Al₂O₃'s and HfO₂'s on silicon 0.9 to 2.3 eV too high. Nine of the alloy channels weren't compared, SiGe among them. The channel's gap, which the barrier for electrons subtracts, is unchecked, as are the density, the permittivity and the bonds.", "properties": {}}, "caveats": ["By our own rule, a cell is partly crystallised if its cations' strongest Bragg peak is over half a perfect crystal's. Glassy ones have 0.15 to 0.4 of it, and some lie between.", "The hybrid's gaps of these glasses can miss those of real films by about 2 eV either way. Silica's is 9.9 eV against a measured 8.9 (Afanas'ev and Stesmans, 2000)."], "quench_ps": 13.8, "partly_crystallised": false, "density_g_cm3": 4.21, "optical_permittivity_zz": 3.808, "gap_ev": {"r2scan": 4.3, "hse06": 5.313, "dielectric_dependent_pbe0": 6.182, "dielectric_dependent_pbe0_with_vibrations": 5.938}, "cations": {"Ca": {"anions_around": 5.875, "median_bond_angstrom": 2.376}, "Zr": {"anions_around": 5.875, "median_bond_angstrom": 2.11}}, "largest_force_left_ev_angstrom": 0.044, "structure_from_learned_potential": {"lattice_angstrom": [[11.562, 0.0, 0.0], [0.0, 11.562, 0.0], [0.0, 0.0, 11.562]], "sites_fractional": [["Ca", 0.7213, 0.0829, 0.2573], ["O", 0.0223, 0.5926, 0.3995], ["O", 0.5615, 0.9788, 0.2028], ["Ca", 0.4783, 0.2662, 0.1921], ["Zr", 0.669, 0.6904, 0.3479], ["O", 0.0262, 0.2983, 0.0912], ["O", 0.8317, 0.7665, 0.3362], ["Zr", 0.3625, 0.508, 0.6616], ["O", 0.8051, 0.6684, 0.7142], ["O", 0.6437, 0.8524, 0.7359], ["O", 0.0853, 0.3463, 0.4699], ["Zr", 0.4334, 0.5686, 0.222], ["O", 0.6804, 0.2909, 0.5431], ["O", 0.3599, 0.1688, 0.0541], ["Zr", 0.8977, 0.1855, 0.7918], ["Ca", 0.7221, 0.6365, 0.0211], ["Zr", 0.9706, 0.682, 0.2637], ["O", 0.4551, 0.3943, 0.7853], ["Ca", 0.1723, 0.8318, 0.571], ["Zr", 0.3872, 0.2456, 0.902], ["O", 0.3202, 0.5823, 0.8151], ["Ca", 0.2198, 0.3148, 0.1276], ["Zr", 0.6807, 0.2752, 0.9837], ["O", 0.6679, 0.6917, 0.5229], ["O", 0.2825, 0.8663, 0.059], ["O", 0.9515, 0.4946, 0.6199], ["O", 0.6191, 0.6036, 0.1971], ["Zr", 0.1062, 0.4976, 0.5254], ["O", 0.3568, 0.4219, 0.2198], ["O", 0.7585, 0.0652, 0.7364], ["O", 0.5238, 0.378, 0.0122], ["O", 0.0965, 0.7842, 0.8825], ["Zr", 0.234, 0.0854, 0.3773], ["Ca", 0.8667, 0.6563, 0.5273], ["O", 0.2598, 0.6143, 0.5328], ["Zr", 0.9712, 0.1837, 0.2227], ["O", 0.8581, 0.8029, 0.0188], ["O", 0.8823, 0.2009, 0.6123], ["Zr", 0.9402, 0.4332, 0.0215], ["Ca", 0.8862, 0.3337, 0.4716], ["O", 0.0634, 0.1728, 0.7848], ["Ca", 0.8529, 0.875, 0.706], ["Zr", 0.4844, 0.971, 0.3479], ["Zr", 0.0006, 0.696, 0.9797], ["Zr", 0.8352, 0.4891, 0.7588], ["O", 0.2307, 0.9043, 0.7292], ["Ca", 0.1521, 0.4373, 0.8442], ["O", 0.8086, 0.9554, 0.5307], ["O", 0.09, 0.7139, 0.1344], ["Zr", 0.7336, 0.1054, 0.5666], ["Zr", 0.5933, 0.3096, 0.707], ["Ca", 0.2941, 0.783, 0.8718], ["Zr", 0.5993, 0.0086, 0.8107], ["O", 0.4694, 0.3932, 0.5714], ["O", 0.8957, 0.5759, 0.1454], ["O", 0.6607, 0.2246, 0.1432], ["O", 0.8901, 0.0488, 0.1413], ["O", 0.3755, 0.8771, 0.5087], ["O", 0.1101, 0.0034, 0.4777], ["O", 0.5628, 0.1964, 0.865], ["O", 0.7414, 0.3298, 0.7978], ["O", 0.142, 0.1775, 0.2644], ["O", 0.5064, 0.5792, 0.3954], ["O", 0.4017, 0.1327, 0.3206], ["O", 0.0781, 0.5324, 0.9898], ["O", 0.9813, 0.8121, 0.5611], ["O", 0.5591, 0.1312, 0.652], ["Zr", 0.6134, 0.4583, 0.4785], ["O", 0.672, 0.4882, 0.6607], ["O", 0.8699, 0.3036, 0.2808], ["Zr", 0.6306, 0.6821, 0.7018], ["Zr", 0.957, 0.9316, 0.4298], ["O", 0.6115, 0.0658, 0.4265], ["O", 0.8736, 0.5796, 0.9045], ["O", 0.2952, 0.3845, 0.9562], ["O", 0.5774, 0.3566, 0.3448], ["O", 0.5834, 0.6107, 0.8661], ["O", 0.7627, 0.4219, 0.0309], ["O", 0.2075, 0.4239, 0.6579], ["O", 0.6633, 0.9795, 0.9678], ["O", 0.3205, 0.6897, 0.2959], ["O", 0.5311, 0.7971, 0.3554], ["Ca", 0.1318, 0.0048, 0.8539], ["Zr", 0.4442, 0.5146, 0.9325], ["O", 0.8191, 0.1697, 0.9528], ["O", 0.2968, 0.1739, 0.7808], ["O", 0.4409, 0.9622, 0.852], ["O", 0.9515, 0.3742, 0.8468], ["Ca", 0.4402, 0.9859, 0.0506], ["O", 0.0627, 0.8383, 0.3095], ["Ca", 0.3653, 0.0229, 0.6688], ["Ca", 0.726, 0.4185, 0.2258], ["Zr", 0.4065, 0.7147, 0.4678], ["Ca", 0.4817, 0.221, 0.4717], ["O", 0.9346, 0.9924, 0.8555], ["O", 0.3002, 0.1484, 0.5232], ["O", 0.2979, 0.9397, 0.2972], ["O", 0.4058, 0.6234, 0.0604], ["Ca", 0.1591, 0.2269, 0.6287], ["O", 0.9016, 0.0882, 0.3653], ["O", 0.7564, 0.5256, 0.3952], ["Zr", 0.2228, 0.8097, 0.2058], ["Zr", 0.8349, 0.9797, 0.994], ["O", 0.4648, 0.6509, 0.6264]]}, "structure_after_r2scan": {"lattice_angstrom": [[11.659, -0.176, 0.106], [-0.176, 11.062, 0.127], [0.106, 0.127, 11.794]], "sites_fractional": [["Ca", 0.7174, 0.074, 0.2577], ["O", 0.0258, 0.5949, 0.4073], ["O", 0.5531, 0.9706, 0.2128], ["Ca", 0.4785, 0.2701, 0.1947], ["Zr", 0.674, 0.701, 0.351], ["O", 0.0442, 0.2636, 0.0447], ["O", 0.8359, 0.7802, 0.3414], ["Zr", 0.3569, 0.4985, 0.6737], ["O", 0.8075, 0.6722, 0.7157], ["O", 0.6421, 0.8504, 0.7217], ["O", 0.082, 0.3467, 0.4638], ["Zr", 0.4448, 0.5831, 0.2234], ["O", 0.6822, 0.2925, 0.5431], ["O", 0.3953, 0.146, 0.0645], ["Zr", 0.8859, 0.1838, 0.7888], ["Ca", 0.7291, 0.6382, 0.0179], ["Zr", 0.9685, 0.6795, 0.2703], ["O", 0.4524, 0.3887, 0.7911], ["Ca", 0.1714, 0.8516, 0.556], ["Zr", 0.3921, 0.237, 0.9239], ["O", 0.3369, 0.5937, 0.8163], ["Ca", 0.1986, 0.3819, 0.1282], ["Zr", 0.6751, 0.2719, 0.9855], ["O", 0.6759, 0.6654, 0.521], ["O", 0.2846, 0.8671, 0.0693], ["O", 0.9562, 0.4982, 0.6286], ["O", 0.6293, 0.6187, 0.2005], ["Zr", 0.1079, 0.4963, 0.5373], ["O", 0.3617, 0.4324, 0.2186], ["O", 0.7497, 0.0668, 0.7305], ["O", 0.524, 0.3739, 0.0115], ["O", 0.1034, 0.7937, 0.9079], ["Zr", 0.2326, 0.1122, 0.3706], ["Ca", 0.8711, 0.6529, 0.529], ["O", 0.2607, 0.6112, 0.5391], ["Zr", 0.9815, 0.1794, 0.1929], ["O", 0.8676, 0.7965, 0.0229], ["O", 0.8855, 0.201, 0.6046], ["Zr", 0.9363, 0.4127, 0.0279], ["Ca", 0.8919, 0.3213, 0.4374], ["O", 0.0533, 0.1733, 0.772], ["Ca", 0.8504, 0.8796, 0.6968], ["Zr", 0.4721, 0.9745, 0.3563], ["Zr", 0.0093, 0.6847, 0.9968], ["Zr", 0.8426, 0.4891, 0.7646], ["O", 0.2145, 0.913, 0.7207], ["Ca", 0.1413, 0.3366, 0.8515], ["O", 0.802, 0.9613, 0.5172], ["O", 0.099, 0.6971, 0.1515], ["Zr", 0.7225, 0.1089, 0.5637], ["Zr", 0.5907, 0.311, 0.7116], ["Ca", 0.2916, 0.7902, 0.8657], ["Zr", 0.5931, 0.9981, 0.8065], ["O", 0.476, 0.3971, 0.5801], ["O", 0.8941, 0.581, 0.1463], ["O", 0.6641, 0.2251, 0.147], ["O", 0.8853, 0.033, 0.1413], ["O", 0.3734, 0.8798, 0.5069], ["O", 0.0958, 0.0304, 0.4667], ["O", 0.5613, 0.1877, 0.8664], ["O", 0.7402, 0.3237, 0.7991], ["O", 0.1426, 0.2003, 0.252], ["O", 0.5114, 0.582, 0.3934], ["O", 0.401, 0.1472, 0.3286], ["O", 0.0821, 0.5082, 0.0113], ["O", 0.9792, 0.8261, 0.5509], ["O", 0.5494, 0.129, 0.6544], ["Zr", 0.6246, 0.4652, 0.4819], ["O", 0.6769, 0.4838, 0.6667], ["O", 0.9044, 0.3349, 0.2069], ["Zr", 0.6309, 0.671, 0.7025], ["Zr", 0.9482, 0.9424, 0.4198], ["O", 0.6037, 0.0722, 0.428], ["O", 0.8912, 0.5771, 0.9076], ["O", 0.2996, 0.3838, 0.9655], ["O", 0.5836, 0.3625, 0.3479], ["O", 0.593, 0.6067, 0.8655], ["O", 0.7578, 0.4265, 0.0242], ["O", 0.1995, 0.4135, 0.6686], ["O", 0.6584, 0.9557, 0.9607], ["O", 0.3334, 0.7022, 0.2977], ["O", 0.5466, 0.8089, 0.3833], ["Ca", 0.1229, 0.0059, 0.8566], ["Zr", 0.4443, 0.5186, 0.9352], ["O", 0.8136, 0.1653, 0.9556], ["O", 0.2774, 0.1635, 0.8256], ["O", 0.4352, 0.9466, 0.8465], ["O", 0.9447, 0.363, 0.8496], ["Ca", 0.4593, 0.9597, 0.0507], ["O", 0.0554, 0.8496, 0.3028], ["Ca", 0.3517, 0.045, 0.6806], ["Ca", 0.7289, 0.4263, 0.2206], ["Zr", 0.4086, 0.7101, 0.475], ["Ca", 0.4788, 0.2291, 0.4766], ["O", 0.9223, 0.9908, 0.8501], ["O", 0.2872, 0.1602, 0.5257], ["O", 0.2845, 0.9513, 0.3112], ["O", 0.4263, 0.635, 0.06], ["Ca", 0.1041, 0.1954, 0.594], ["O", 0.8951, 0.1231, 0.3522], ["O", 0.773, 0.5191, 0.3887], ["Zr", 0.222, 0.8153, 0.213], ["Zr", 0.8289, 0.9717, 0.9923], ["O", 0.4693, 0.6462, 0.6255]]}, "run_times": ["r²SCAN and HSE06 on the channel's crystal in our DFT code (8 atoms): 85 s on 16 vCPUs (Intel Xeon).", "melt, quench and vibrations of the glass with PET-MAD, 6 runs (104 atoms): 931 to 984 s each on 4 vCPUs (Intel Xeon).", "r²SCAN relaxation of the glass in our DFT code, 6 runs (104 atoms): 106 to 472 s each on 16 vCPUs (AMD EPYC, Intel Xeon).", "levels of the glass in our DFT code, once with HSE06 and twice with dielectric-dependent PBE0, 6 runs (104 atoms): 231 to 384 s each on 16 vCPUs (AMD EPYC).", "melt and quench of the insulator on the channel with PET-MAD, 10 runs (230 atoms): 669 to 1,223 s each on 16 vCPUs (AMD EPYC, Intel Xeon).", "r²SCAN relaxation of the stack in our DFT code, 10 runs (230 atoms): 146 to 464 s each on 16 vCPUs (AMD EPYC, Intel Xeon)."]}